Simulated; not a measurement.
{"material": "P6₃/mmc Ru₂B₃(10-10) on Fm-3m NdSe(100)", "family": "joints between two conductors", "design": {"substrate": "NdSe", "film": "Ru2B3", "fit": 1}, "method": "One abrupt interface between two stoichiometric slabs in vacuum, at 0 K, with the film strained to the substrate. Indices are on the axes of each space group's standard setting. Each crystal was relaxed beforehand in r²SCAN+rVV10 in VASP. The learned potential PET-MAD ranked its faces and endings, and with D3 chose the arrangement, and but for magnetic metals and some other magnets set the film's thinning and inner displacements and each slab's far face, which DFT holds as they are. r²SCAN+rVV10 in our DFT code (PAW, 480 eV, dipole correction) relaxed up to 6 Å on each side of the interface, and the same atoms of each slab alone, for up to three pairs of endings. The values are those of the pair with the highest work of separation less the cost of its two cuts, which is the potential's less what the bare slabs gain in DFT.", "check_against_measurements": {"summary": "The works were compared with published values for 30 pairs. The 6 pairs of solid elements, whose values rest on estimated surface energies, were 0.27 J/m² off (root mean square), but the 24 of a metal on a carbide, nitride or boride, mostly measured as liquid drops and then raised by 28% (the median by which the solid metals' calculated surface energies exceed their liquids' measured surface tensions), were 1.3 J/m² too high on average, and their differences hardly beat predicting none (1.15 against 1.26 J/m²). The work functions of 41 faces, nearly all of elements, were 0.31 eV off, and 0.11 eV too low on average. Works between other compounds, and the distance, are unchecked. About a fifth of the library was added after this comparison: most of its magnets, ordered alloys and semimetals, every crystal of over 24 atoms, and those with Pr, Nd or a noble gas.", "properties": {"work of separation": {"bar": "missed, with an error in a change of 1.18 J/m², against a bar of 0.45 and 1.44 for predicting no change", "least_change_taken_as_resolved": "1.45 J/m²"}, "contact potential": {"bar": "missed, with an error in a change of 0.41 eV, against a bar of 0.30 and 0.82 for predicting no change", "least_change_taken_as_resolved": "0.45 eV"}}}, "warnings": ["The 4f electrons of Nd are held in the core, as for a trivalent atom, by pslibrary's PAW files with an added f projector that was set by agreement with VASP.", "Nothing tests how far the two crystals would react in time, or whether this interface could be grown. Other faces, endings or oxygen contents can give very different values."], "substrate": {"formula": "NdSe", "space_group": "Fm-3m", "lattice_lengths_A": [5.956, 5.956, 5.956], "face": "(100)", "cells_in_the_ending": 1, "outer_planes_before_relaxing": "NdSe, NdSe at 3.0 Å", "on_the_relaxed_bare_face": "each element's outermost atom lies at a depth of 0.0 Å for Se and 0.4 Å for Nd", "bare_work_function_eV": 2.59}, "film": {"formula": "Ru2B3", "space_group": "P6_3/mmc", "lattice_lengths_A": [2.907, 2.907, 12.76], "face": "(10-10)", "cells_in_the_ending": 1, "outer_planes_before_relaxing": "Ru₂B₃, Ru₂B₃ at 0.8 Å, Ru₂B₃ at 2.5 Å", "on_the_relaxed_bare_face": "each element's outermost atom lies at a depth of 0.0 Å for B and 0.1 Å for Ru", "note": "The lattice lengths are the unstrained crystal's, and the bare levels the strained film's.", "bare_work_function_eV": 5.05}, "fit": "3 cells of Ru₂B₃(10-10) on 6 of NdSe(100), with [1-210] along [011], in 106.4 Å² and 198 atoms; the film is strained by −1.0% and −3.4% in the plane and +1.4% along its normal", "values": {"work_of_separation_J_per_m2": 2.3, "shortest_distance_across_A": 2.55, "contact_potential_eV": 2.47}, "standard_errors": {}, "definitions": {"work_of_separation_J_per_m2": "The energy to part the interface into two relaxed slabs, with the film still strained.", "shortest_distance_across_A": "The shortest distance between an atom of the substrate and one of the film.", "contact_potential_eV": "The film's work function less the substrate's, on the bare faces that join."}, "search": ["the learned potential PET-MAD, with D3's dispersion, relaxed 32 placings, and has a work of separation of 2.36 J/m² for this one", "NdSe ends, before relaxing and in one cell of its face, in NdSe, NdSe at 3.0 Å", "Ru₂B₃ ends, before relaxing and in one cell of its face, in Ru₂B₃, Ru₂B₃ at 0.8 Å, Ru₂B₃ at 2.5 Å", "the potential has no spin, and was given La in place of Nd"], "other_endings": [], "bonding": "shortest distance across 2.55 Å (B–Nd, the film's atom first); contacts within 1.17 times their covalent radii and 0.7 Å of both atoms' shortest: B–Nd 10.3 per nm² at 2.55–3.25 Å, Ru–Se 3.8 per nm² at 2.79–2.80 Å, Ru–Nd 7.5 per nm² at 2.87–3.20 Å", "structure": {"cell_A": [[8.423, 0.0, 0.0], [0.0, 12.635, 0.0], [0.0, 0.0, 36.0]], "symbols": "Nd Se Nd Se Nd Se Nd Se Nd Se Nd Se Nd Se Nd Se Nd Se Nd Se Nd Se Nd Se Nd Se Nd Se Nd Se Nd Se Nd Se Nd Se Nd Se Nd Se Nd Se Nd Se Nd Se Nd Se Ru Ru B B B Ru Ru B B B Ru Ru B B B Ru Ru B B B Ru Ru B B B Ru Ru B B B Ru Ru B B B Ru Ru B B B Ru Ru B B B Ru Ru B B B Ru Ru B B B Ru Ru B B B Ru Ru B B B Ru Ru B B B Ru Ru B B B Ru Ru B B B Ru Ru B B B Ru Ru B B B Ru Ru B B B Ru Ru B B B Ru Ru B B B Ru Ru B B B Ru Ru B B B Ru Ru B B B Ru Ru B B B Ru Ru B B B Ru Ru B B B Ru Ru B B B Ru Ru B B B Ru Ru B B B", "substrate_atoms": 48, "positions_from_the_learned_potential_A": [[2.1, 2.11, 6.85], [8.42, 0.01, 6.53], [8.42, 0.0, 9.72], [2.11, 2.11, 9.76], [2.1, 2.11, 12.76], [0.0, 0.0, 12.91], [8.42, 12.49, 16.35], [2.1, 2.12, 15.8], [2.1, 6.32, 6.85], [8.42, 4.22, 6.53], [8.42, 4.21, 9.72], [2.11, 6.32, 9.76], [2.1, 6.31, 12.76], [0.0, 4.21, 12.89], [0.0, 4.21, 16.2], [2.11, 6.3, 15.81], [2.1, 10.54, 6.85], [8.42, 8.43, 6.53], [8.42, 8.43, 9.72], [2.11, 10.53, 9.76], [2.11, 10.53, 12.73], [0.0, 8.42, 12.91], [8.42, 8.56, 16.34], [2.2, 10.53, 15.67], [6.32, 2.11, 6.85], [4.21, 0.01, 6.53], [4.21, 0.0, 9.72], [6.32, 2.11, 9.76], [6.32, 2.11, 12.76], [4.21, 0.02, 12.87], [4.21, 0.08, 16.27], [6.32, 2.12, 15.8], [6.32, 6.32, 6.85], [4.21, 4.22, 6.53], [4.21, 4.21, 9.72], [6.32, 6.32, 9.76], [6.32, 6.31, 12.76], [4.21, 4.21, 12.81], [4.21, 4.21, 15.91], [6.31, 6.29, 15.81], [6.32, 10.54, 6.85], [4.21, 8.43, 6.53], [4.21, 8.43, 9.72], [6.32, 10.53, 9.76], [6.31, 10.53, 12.73], [4.21, 8.41, 12.87], [4.21, 8.34, 16.27], [6.21, 10.53, 15.67], [1.4, 9.08, 29.41], [1.4, 11.96, 29.41], [1.4, 4.2, 29.47], [1.4, 1.45, 29.47], [1.4, 6.96, 29.46], [8.42, 5.57, 28.69], [8.42, 2.84, 28.7], [8.42, 10.52, 28.83], [8.42, 0.71, 28.74], [8.42, 7.7, 28.74], [8.42, 9.13, 27.0], [8.41, 11.91, 26.99], [8.42, 4.2, 26.97], [8.41, 1.44, 27.02], [8.42, 6.97, 27.02], [7.01, 5.59, 26.12], [7.01, 2.82, 26.12], [7.01, 10.52, 26.14], [7.01, 0.66, 26.14], [7.01, 7.74, 26.14], [1.4, 9.13, 24.45], [1.4, 11.91, 24.44], [1.4, 4.2, 24.46], [1.4, 1.43, 24.46], [1.4, 6.98, 24.46], [8.41, 5.6, 23.6], [8.42, 2.81, 23.6], [8.42, 10.52, 23.59], [8.42, 0.66, 23.58], [8.41, 7.74, 23.58], [8.42, 9.13, 21.93], [8.41, 11.91, 21.93], [8.41, 4.2, 21.91], [8.41, 1.43, 21.91], [8.41, 6.98, 21.91], [7.0, 5.58, 21.07], [6.99, 2.82, 21.07], [7.01, 10.52, 21.08], [7.0, 0.67, 21.06], [7.0, 7.74, 21.06], [1.38, 9.15, 19.38], [1.38, 11.89, 19.38], [1.49, 4.2, 19.26], [1.45, 1.42, 19.38], [1.45, 6.99, 19.38], [8.42, 5.63, 18.68], [8.42, 2.78, 18.68], [8.42, 10.52, 18.38], [8.42, 0.71, 18.77], [8.42, 7.7, 18.75], [4.21, 9.08, 29.41], [4.2, 11.96, 29.41], [4.21, 4.2, 29.47], [4.2, 1.45, 29.47], [4.21, 6.96, 29.46], [2.8, 5.57, 28.69], [2.8, 2.84, 28.7], [2.8, 10.52, 28.83], [2.8, 0.71, 28.74], [2.8, 7.7, 28.74], [2.8, 9.13, 27.0], [2.8, 11.91, 26.99], [2.8, 4.2, 26.97], [2.8, 1.44, 27.02], [2.8, 6.97, 27.02], [1.4, 5.59, 26.12], [1.4, 2.82, 26.12], [1.4, 10.52, 26.14], [1.4, 0.66, 26.14], [1.4, 7.74, 26.14], [4.2, 9.13, 24.45], [4.2, 11.91, 24.44], [4.2, 4.2, 24.46], [4.2, 1.43, 24.46], [4.2, 6.98, 24.46], [2.8, 5.6, 23.6], [2.8, 2.81, 23.6], [2.8, 10.52, 23.59], [2.8, 0.66, 23.58], [2.8, 7.74, 23.58], [2.8, 9.13, 21.92], [2.8, 11.91, 21.92], [2.83, 4.2, 21.88], [2.82, 1.44, 21.9], [2.82, 6.96, 21.9], [1.41, 5.59, 21.07], [1.41, 2.82, 21.07], [1.4, 10.52, 21.08], [1.4, 0.67, 21.06], [1.4, 7.74, 21.06], [4.21, 9.16, 19.36], [4.21, 11.89, 19.37], [4.2, 4.2, 19.06], [4.21, 1.42, 19.22], [4.2, 6.99, 19.22], [2.79, 5.67, 18.35], [2.79, 2.74, 18.34], [2.78, 10.52, 18.64], [2.76, 0.58, 18.56], [2.76, 7.82, 18.56], [7.01, 9.08, 29.41], [7.01, 11.96, 29.41], [7.01, 4.2, 29.47], [7.01, 1.45, 29.47], [7.01, 6.96, 29.46], [5.61, 5.57, 28.69], [5.61, 2.84, 28.7], [5.61, 10.52, 28.83], [5.61, 0.71, 28.74], [5.61, 7.7, 28.74], [5.61, 9.13, 27.0], [5.61, 11.91, 26.99], [5.61, 4.2, 26.97], [5.61, 1.44, 27.02], [5.61, 6.97, 27.02], [4.2, 5.59, 26.12], [4.2, 2.82, 26.12], [4.2, 10.52, 26.14], [4.2, 0.66, 26.14], [4.2, 7.74, 26.14], [7.01, 9.13, 24.45], [7.01, 11.91, 24.44], [7.01, 4.2, 24.46], [7.01, 1.43, 24.46], [7.01, 6.98, 24.46], [5.61, 5.6, 23.6], [5.61, 2.81, 23.6], [5.61, 10.52, 23.59], [5.61, 0.66, 23.58], [5.61, 7.74, 23.58], [5.6, 9.13, 21.92], [5.6, 11.91, 21.92], [5.58, 4.2, 21.88], [5.59, 1.44, 21.9], [5.59, 6.96, 21.9], [4.2, 5.59, 20.96], [4.2, 2.81, 20.95], [4.2, 10.52, 21.08], [4.2, 0.67, 21.0], [4.2, 7.74, 21.0], [7.03, 9.15, 19.38], [7.03, 11.89, 19.38], [6.93, 4.2, 19.26], [6.96, 1.42, 19.38], [6.97, 6.98, 19.38], [5.62, 5.67, 18.35], [5.63, 2.74, 18.34], [5.64, 10.52, 18.65], [5.65, 0.58, 18.56], [5.65, 7.82, 18.56]], "relaxed_positions_A": [[2.1, 2.11, 6.85], [8.42, 0.01, 6.53], [8.42, 0.0, 9.72], [2.11, 2.11, 9.76], [2.11, 2.12, 12.68], [-0.0, -0.0, 12.83], [8.42, 12.43, 16.22], [2.09, 2.1, 15.66], [2.1, 6.32, 6.85], [8.42, 4.22, 6.53], [8.42, 4.21, 9.72], [2.11, 6.32, 9.76], [2.11, 6.3, 12.68], [-0.0, 4.21, 12.8], [-0.0, 4.21, 16.07], [2.09, 6.32, 15.66], [2.1, 10.54, 6.85], [8.42, 8.43, 6.53], [8.42, 8.43, 9.72], [2.11, 10.53, 9.76], [2.11, 10.53, 12.66], [-0.0, 8.42, 12.83], [8.42, 8.62, 16.22], [2.23, 10.52, 15.55], [6.32, 2.11, 6.85], [4.21, 0.01, 6.53], [4.21, 0.0, 9.72], [6.32, 2.11, 9.76], [6.31, 2.12, 12.68], [4.21, 0.0, 12.8], [4.21, 0.1, 16.19], [6.33, 2.1, 15.66], [6.32, 6.32, 6.85], [4.21, 4.22, 6.53], [4.21, 4.21, 9.72], [6.32, 6.32, 9.76], [6.31, 6.3, 12.68], [4.21, 4.21, 12.79], [4.21, 4.21, 15.92], [6.33, 6.32, 15.66], [6.32, 10.54, 6.85], [4.21, 8.43, 6.53], [4.21, 8.43, 9.72], [6.32, 10.53, 9.76], [6.31, 10.53, 12.66], [4.21, 8.41, 12.8], [4.21, 8.31, 16.19], [6.18, 10.52, 15.55], [1.4, 9.08, 29.32], [1.4, 11.96, 29.32], [1.4, 4.21, 29.37], [1.4, 1.45, 29.37], [1.4, 6.96, 29.37], [8.42, 5.57, 28.6], [8.42, 2.84, 28.6], [8.42, 10.52, 28.74], [8.42, 0.71, 28.65], [8.42, 7.7, 28.65], [8.42, 9.13, 26.9], [8.42, 11.91, 26.9], [8.42, 4.2, 26.88], [8.42, 1.44, 26.92], [8.42, 6.97, 26.92], [7.01, 5.59, 26.03], [7.01, 2.82, 26.03], [7.01, 10.52, 26.04], [7.01, 0.67, 26.04], [7.01, 7.74, 26.05], [1.4, 9.13, 24.36], [1.4, 11.91, 24.35], [1.4, 4.21, 24.36], [1.4, 1.43, 24.37], [1.4, 6.98, 24.37], [8.42, 5.6, 23.5], [8.42, 2.81, 23.5], [8.42, 10.52, 23.49], [8.42, 0.66, 23.49], [8.42, 7.75, 23.49], [8.42, 9.14, 21.83], [8.42, 11.91, 21.83], [8.42, 4.21, 21.81], [8.42, 1.44, 21.82], [8.42, 6.97, 21.82], [6.99, 5.58, 20.97], [6.99, 2.83, 20.97], [7.01, 10.52, 20.97], [7.01, 0.67, 20.96], [7.01, 7.74, 20.96], [1.38, 9.15, 19.27], [1.38, 11.89, 19.27], [1.47, 4.21, 19.17], [1.42, 1.42, 19.29], [1.42, 6.99, 19.29], [8.42, 5.63, 18.57], [8.42, 2.78, 18.57], [8.42, 10.52, 18.21], [8.42, 0.72, 18.6], [8.42, 7.69, 18.6], [4.21, 9.08, 29.32], [4.21, 11.96, 29.32], [4.21, 4.21, 29.37], [4.21, 1.45, 29.37], [4.21, 6.96, 29.37], [2.8, 5.57, 28.6], [2.8, 2.84, 28.6], [2.81, 10.52, 28.74], [2.8, 0.71, 28.65], [2.81, 7.7, 28.65], [2.8, 9.13, 26.9], [2.8, 11.91, 26.9], [2.8, 4.2, 26.88], [2.8, 1.44, 26.92], [2.8, 6.97, 26.92], [1.4, 5.59, 26.03], [1.4, 2.82, 26.03], [1.4, 10.52, 26.04], [1.4, 0.67, 26.04], [1.4, 7.74, 26.05], [4.21, 9.13, 24.36], [4.21, 11.91, 24.35], [4.21, 4.21, 24.36], [4.21, 1.43, 24.37], [4.21, 6.98, 24.37], [2.8, 5.6, 23.5], [2.8, 2.81, 23.5], [2.8, 10.52, 23.49], [2.8, 0.66, 23.49], [2.8, 7.75, 23.49], [2.81, 9.13, 21.82], [2.81, 11.91, 21.82], [2.84, 4.21, 21.79], [2.82, 1.45, 21.81], [2.82, 6.96, 21.81], [1.42, 5.58, 20.97], [1.42, 2.83, 20.97], [1.4, 10.52, 20.97], [1.4, 0.67, 20.96], [1.4, 7.74, 20.96], [4.21, 9.16, 19.27], [4.21, 11.89, 19.27], [4.21, 4.21, 18.97], [4.21, 1.42, 19.16], [4.21, 7.0, 19.16], [2.79, 5.68, 18.29], [2.79, 2.73, 18.29], [2.78, 10.52, 18.49], [2.75, 0.6, 18.5], [2.75, 7.81, 18.5], [7.02, 9.08, 29.32], [7.01, 11.96, 29.32], [7.02, 4.21, 29.37], [7.02, 1.45, 29.37], [7.02, 6.96, 29.37], [5.61, 5.57, 28.6], [5.61, 2.84, 28.6], [5.61, 10.52, 28.74], [5.61, 0.71, 28.65], [5.61, 7.7, 28.65], [5.61, 9.13, 26.9], [5.61, 11.91, 26.9], [5.61, 4.2, 26.88], [5.61, 1.44, 26.92], [5.61, 6.97, 26.92], [4.21, 5.59, 26.03], [4.21, 2.82, 26.03], [4.21, 10.52, 26.04], [4.21, 0.67, 26.04], [4.21, 7.74, 26.05], [7.01, 9.13, 24.36], [7.01, 11.91, 24.35], [7.01, 4.21, 24.36], [7.01, 1.43, 24.37], [7.01, 6.98, 24.37], [5.61, 5.6, 23.5], [5.61, 2.81, 23.5], [5.61, 10.52, 23.49], [5.61, 0.66, 23.49], [5.61, 7.75, 23.49], [5.61, 9.13, 21.82], [5.61, 11.91, 21.82], [5.57, 4.21, 21.79], [5.59, 1.45, 21.81], [5.59, 6.96, 21.81], [4.21, 5.59, 20.87], [4.21, 2.82, 20.87], [4.21, 10.52, 20.98], [4.21, 0.67, 20.91], [4.21, 7.75, 20.91], [7.04, 9.15, 19.27], [7.04, 11.89, 19.27], [6.94, 4.21, 19.17], [6.99, 1.42, 19.29], [6.99, 6.99, 19.29], [5.62, 5.68, 18.29], [5.62, 2.73, 18.29], [5.63, 10.52, 18.49], [5.66, 0.6, 18.5], [5.66, 7.81, 18.5]], "largest_force_eV_per_A": 0.039}, "run_times": ["structure search with the learned potential PET-MAD and D3 (198 atoms): 322 s on 16 vCPUs (AMD EPYC).", "r²SCAN+rVV10 relaxation of a slab in our DFT code, 3 runs (48 to 198 atoms): 47 to 932 s each on 16 vCPUs (Intel Xeon).", "r²SCAN+rVV10 single point of a slab in our DFT code (198 atoms): 440 s on 60 vCPUs (Intel Xeon).", "r²SCAN+rVV10 single point of a slab in our DFT code, 2 runs (48 to 150 atoms): 35 to 123 s each on 16 vCPUs (AMD EPYC, Intel Xeon)."]}